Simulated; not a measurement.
{"formula": "Cd0.75Zn0.25S", "space_group": "P6_3mc", "property": "random alloy", "of": {"alloy": "Cd1-xZnxS", "x": 0.25}, "method": {"name": "r²SCAN+rVV10 on a special quasirandom cell of 96 atoms, at 0 K and without the entropy of mixing; the gap is HSE06's without spin–orbit coupling, self-consistent on one k-point, plus what a dense mesh adds in the end members, and with degenerate band edges averaged", "program": "The DFT code, and icet 4.0 for the arrangement", "known_error": "In our tests on 14 alloys of tetrahedral semiconductors, the gap (with spin–orbit coupling, where that was calculated) was on average 0.2 eV narrower than the measured one (mostly at low temperature); outside the nitrides the bowing was on average 0.1 eV off, and usually too small; and six alloys' interaction parameters lay on average 0.03 eV from those fitted to phase diagrams, usually above."}, "notes": ["The distances are means over each shared site's 4 nearest atoms.", "The formation energy is relative to hcp Cd, hcp Zn and orthorhombic S₈."], "values": {"band_gap_eV": 2.43, "band_gap_with_spin_orbit_eV": 2.42, "gap_type": "direct", "valence_top_at": "Γ", "conduction_bottom_at": "Γ", "bowing_at_this_x_eV": 0.61, "end_members_gaps_in_this_structure_eV": {"CdS": 2.23, "ZnS": 3.5}, "mixing_energy_meV_per_atom": 10.7, "interaction_parameter_eV_per_shared_site": 0.114, "formation_energy_eV_per_atom": -0.821, "density_g_per_cm3": 4.69, "volume_Å3_per_atom": 23.48, "volume_above_vegards_law_percent": -0.2, "mean_nearest_neighbour_distances_Å": {"Cd–S": 2.53, "Zn–S": 2.35}}, "structure": {"cell": {"a": 4.052, "c": 6.604}, "sites": [[{"Cd": 0.75, "Zn": 0.25}, "2b", "1/3", "2/3", 0], ["S", "2b", "1/3", "2/3", 0.3762]], "relaxed_in": "r²SCAN+rVV10", "starting_structure": "one between the relaxed CdS and ZnS, both begun in the structure of CdS, which is a measured one from the Crystallography Open Database"}, "ground_state": {"method": "r²SCAN+rVV10", "program": "dft", "energy_above_hull_meV_per_atom": 11}, "notes_on_the_results": {"notes": ["The structure is the supercell's average, in CdS's symmetry, and the atoms lie up to 0.25 Å from its sites. A learned potential took the relaxation's first steps, and DFT finished it.", "Another structure of this formula, one from the Materials Project in space group P-43m, lies 1 meV per atom above the crystal, which counts as a tie, and has nearly the same volume."]}, "run_times": {"this_property": ["r²SCAN+rVV10 single point, 6 runs (4 atoms): from 3 s (600 k-points) to 17 s (144 k-points, spin-polarised) on 4 vCPUs, summing to 53 s.", "r²SCAN+rVV10 relaxation, 2 runs (4 atoms, 144 k-points, 4 steps): 8 to 16 s each on 4 vCPUs.", "r²SCAN+rVV10 relaxation (96 atoms, 2×2×2 k-mesh, 4 steps): 8.4 min on 16 vCPUs (AMD EPYC).", "r²SCAN+rVV10 single point with band energies, 6 runs (4 atoms): from 3 s (144 k-points, bands at 3 k-points) to 14 s (24 k-points, bands at 1 k-point) on 4 vCPUs, summing to 49 s.", "r²SCAN+rVV10 single point with band energies (96 atoms, 1 k-point, bands at 1 k-point): 2.2 min on 16 vCPUs (Intel Xeon).", "The learned potential PET-MAD, first guess at the structure, which DFT may not use (4 atoms): 13 s on 4 vCPUs (AMD EPYC).", "The learned potential PET-MAD, relaxations of the shaken end members, with the choice of their supercell (96 atoms): 50 s on 4 vCPUs (AMD EPYC).", "HSE06 single point with band energies, 4 runs (4 atoms, bands at 1 k-point): from 7 s (144 k-points) to 45 s (24 k-points) on 16 vCPUs (AMD EPYC), summing to 92 s.", "icet and the learned potential PET-MAD, search for a special quasirandom structure, and its relaxation to start DFT from (96 atoms): 53 s on 4 vCPUs (AMD EPYC).", "r²SCAN+rVV10+SOC single point with band energies, 2 runs (4 atoms, 24 k-points, bands at 1 k-point): 23 to 29 s each on 4 vCPUs (Intel Xeon).", "HSE06 single point with unfolded bands (96 atoms, 1 k-point, bands at 1 k-point): 18 min on 32 vCPUs (AMD EPYC).", "Together these used 13 vCPU-hours.", "Its runs, timed or not, include those on its pure end members."]}}